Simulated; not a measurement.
{"formula": "Ba3Mn2S6", "space_group": "I4/mmm", "property": "phonon spectrum", "method": {"name": "harmonic phonons by finite displacements in r²SCAN+rVV10", "program": "The DFT code for the forces and phonopy 4.13 for the interpolation, with our own scripts for the force constants and sums", "known_error": "In our tests on crystals that r²SCAN makes magnetic metals, the highest optical frequency at Γ, without any longitudinal shift, was typically 4% from the measured one and at worst 19% (12 crystals), but it gave a stable ferromagnet (hcp Co) a large imaginary mode in two programs."}, "notes": ["The force constants are from frozen waves at 4 distinct wavevectors, on a superlattice that is at least 9 Å across. The softest waves were calculated again with more k-points.", "The electrons are smeared by 0.15 eV, which weakens any anomaly that comes from the Fermi surface.", "On a superlattice under 10 Å across the displacements may be off by 5% or more, since it has few of the long waves on which they rest.", "The sums over the modes are given whether or not the crystal survives to each temperature, and leave out anharmonicity, thermal expansion, the electrons' part and the spins' part.", "The k-points can move a metal's low modes far: in our tests a denser mesh raised one by half in one metal, and made a large imaginary one real in another.", "An instability that the Fermi surface causes between the calculated wavevectors could be missed, as could a weak one to a uniform strain.", "The Debye temperature is that of a Debye spectrum with the same mean frequency, and can lie far from the usual one, which rests on the sound waves.", "The dispersion's lines are in the reciprocal axes of the conventional cell, and run from Γ up to the wave that doubles the primitive cell. A point with * is interpolated, which is least sure for the lowest branches, and can make a real mode imaginary. On a superlattice under 10 Å across, a low mode with * can be off by half or more, as one was in our test of HfVGe.", "Wavevectors q are in the reciprocal axes of the conventional cell.", "The remaining notes are on the crystal's structure and ground state.", "Without a U, r²SCAN+rVV10 can turn an insulating sulfide or selenide with moments into a metal, as r²SCAN did GaV₄S₈ in our tests, though most such metals had no gap in HSE06 either.", "r²SCAN+rVV10 can give a metal moments that are too large, or that the real one lacks, and can choose the wrong order."], "caution": "The crystal's structure or ground state is in some doubt; see the notes after the results.", "values": {"has_imaginary_modes": false, "highest_frequency_cm-1": 348, "optical_frequencies_at_gamma_cm-1": [46, 46, 67, 67, 93, 96, 101, 101, 105, 105, 122, 132, 137, 137, 140, 140, 149, 167, 180, 180, 182, 182, 191, 219, 284, 290, 290, 291, 291, 348], "frequencies_at_zone_boundary_cm-1": {"q = (0, 0, 1)": [25, 25, 32, 32, 52, 60, 70, 70, 102, 102, 102, 104, 104, 124, 133, 137, 137, 140, 140, 146, 164, 180, 180, 182, 182, 197, 215, 284, 290, 290, 291, 291, 348], "q = (1/2, 0, 1/2)": [62, 68, 70, 73, 75, 83, 84, 86, 100, 112, 113, 124, 127, 132, 133, 150, 150, 183, 184, 190, 193, 196, 196, 196, 198, 216, 230, 238, 240, 263, 264, 313, 313], "q = (1/2, 1/2, 0)": [74, 75, 80, 80, 85, 86, 87, 87, 90, 118, 123, 125, 126, 130, 133, 146, 146, 174, 178, 178, 182, 205, 206, 224, 225, 226, 226, 243, 250, 265, 268, 307, 307]}, "dispersion_cm-1": {"(ζ, 0, 0)": {"ζ = 0": [0, 0, 0, 46, 46, 67, 67, 93, 96, 101, 101, 105, 105, 122, 132, 137, 137, 140, 140, 149, 167, 180, 180, 182, 182, 191, 219, 284, 290, 290, 291, 291, 348], "ζ = 1/2*": [62, 68, 69, 73, 75, 83, 83, 86, 100, 112, 113, 124, 128, 129, 134, 150, 150, 183, 185, 189, 193, 194, 196, 196, 199, 216, 230, 238, 240, 263, 264, 313, 313], "ζ = 1": [25, 25, 32, 32, 52, 60, 70, 70, 102, 102, 102, 104, 104, 124, 133, 137, 137, 140, 140, 146, 164, 180, 180, 182, 182, 197, 215, 284, 290, 290, 291, 291, 348]}, "(ζ, ζ, 0)": {"ζ = 0": [0, 0, 0, 46, 46, 67, 67, 93, 96, 101, 101, 105, 105, 122, 132, 137, 137, 140, 140, 149, 167, 180, 180, 182, 182, 191, 219, 284, 290, 290, 291, 291, 348], "ζ = 1/4*": [55, 57, 69, 75, 77, 77, 81, 89, 94, 116, 121, 123, 125, 134, 140, 150, 155, 168, 170, 172, 172, 179, 190, 194, 203, 216, 221, 253, 254, 274, 280, 298, 328], "ζ = 1/2": [74, 75, 80, 80, 85, 86, 87, 87, 90, 118, 123, 125, 126, 130, 133, 146, 146, 174, 178, 178, 182, 205, 206, 224, 225, 226, 226, 243, 250, 265, 268, 307, 307]}, "(0, 0, ζ)": {"ζ = 0": [0, 0, 0, 46, 46, 67, 67, 93, 96, 101, 101, 105, 105, 122, 132, 137, 137, 140, 140, 149, 167, 180, 180, 182, 182, 191, 219, 284, 290, 290, 291, 291, 348], "ζ = 1/2*": [14, 14, 29, 41, 41, 69, 69, 79, 101, 102, 102, 104, 104, 124, 132, 137, 137, 140, 140, 148, 166, 180, 180, 182, 182, 194, 217, 284, 290, 290, 291, 291, 348], "ζ = 1": [25, 25, 32, 32, 52, 60, 70, 70, 102, 102, 102, 104, 104, 124, 133, 137, 137, 140, 140, 146, 164, 180, 180, 182, 182, 197, 215, 284, 290, 290, 291, 291, 348]}}, "density_of_states": {"bin_width_cm-1": 20, "percent_of_modes": [0, 1, 3, 13, 10, 6, 12, 8, 8, 11, 6, 5, 3, 6, 3, 3, 1, 0]}, "mean_frequency_cm-1": 160, "mean_frequency_by_element_cm-1": {"Ba": 85, "Mn": 182, "S": 191}, "debye_temperature_of_the_mean_frequency_K": 308, "widest_gap_cm-1": 0, "zero_point_energy_meV_per_atom": 29.8, "vibrational_free_energy_meV_per_atom": {"50 K": 29, "100 K": 25, "200 K": 5, "298 K": -27, "600 K": -166, "1000 K": -409}, "vibrational_entropy_J_per_K_mol_atoms": {"50 K": 4.0, "100 K": 12.4, "200 K": 25.9, "298 K": 35.0, "600 K": 51.9, "1000 K": 64.6}, "isochoric_heat_capacity_J_per_K_mol_atoms": {"50 K": 8.0, "100 K": 16.3, "200 K": 22.0, "298 K": 23.5, "600 K": 24.6, "1000 K": 24.8}, "isochoric_specific_heat_at_298_K_J_per_g_K": 0.362, "mean_on_site_force_constant_N_per_m": {"Ba": 66, "Mn": 123, "S": 77}, "rms_displacement_along_one_axis_at_298_K_Å": {"Ba": 0.101, "Mn": 0.091, "S": 0.106}, "rms_displacement_along_one_axis_at_0_K_Å": {"Ba": 0.04, "Mn": 0.045, "S": 0.057}, "rms_displacement_by_axis_at_298_K_Å": {"Ba": {"c": 0.096, "perpendicular to c": 0.103}, "Mn": {"c": 0.095, "perpendicular to c": 0.089}, "S": {"c": 0.109, "perpendicular to c": 0.105}}}, "structure": {"cell": {"a": 4.688, "c": 25.174}, "sites": [["Ba", "2a", 0, 0, 0], ["Ba", "4e", 0, 0, 0.1776], ["Mn", "4e", 0, 0, 0.3942], ["S", "4e", 0, 0, 0.3023], ["S", "8g", 0, 0.5, 0.0848]], "relaxed_in": "r²SCAN+rVV10", "starting_structure": "a calculated one from the Alexandria database"}, "ground_state": {"method": "r²SCAN+rVV10", "program": "dft", "energy_above_hull_meV_per_atom": 34, "magnetic_order": "antiferromagnetic", "kind_of_order_is_decided_in_this_method": false}, "notes_on_the_results": {"notes": ["The zone's boundary is listed only where a wave doubles the cell. The softest mode there has 59% of its kinetic energy on Ba, 26% on S and 15% on Mn, and moves the atoms mostly perpendicular to c. Ba moves furthest.", "The spectrum has no gap wider than 6 cm⁻¹.", "The forces are those of its calculated antiferromagnetic order at 0 K.", "The remaining notes are on the crystal's structure and ground state.", "The magnetic order is undecided, since the lowest states are too close to rank with confidence."]}, "run_times": {"this_property": ["r²SCAN+rVV10 single point, 40 runs (spin-polarised): from 29 s (22 atoms, 196 k-points) to 4.8 min (22 atoms, 400 k-points) on 16 vCPUs (AMD EPYC), summing to 91 min.", "phonopy, phonon spectrum and thermal properties from given force constants (11 atoms): 2 s on 4 vCPUs (Intel Xeon).", "phonopy, phonon density of states from given force constants (11 atoms): 2 s on 4 vCPUs (Intel Xeon).", "phonopy, phonon dispersion from given force constants (11 atoms): 1 s on 4 vCPUs (Intel Xeon).", "Together these used 24 vCPU-hours."]}}